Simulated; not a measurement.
{"formula": "AgGaSnTe4", "space_group": "I-4", "property": "large polarons", "method": {"name": "r²SCAN+rVV10, by Fröhlich's model and Feynman's solution of it, from the band masses, the Born charges and the vibrations at Γ, with the response to a field in r²SCAN", "program": "dft", "known_error": "In our tests on six simple semiconductors and halides, the electrons' coupling lay within 20% of the value that follows from measurements in five (listed by Devreese, arXiv:cond-mat/0004497) and was half of it in CuCl (whose measured phonon we took from memory), and holes, edges of d or f bands and compounds of Pb, Bi or Po weren't tested."}, "notes": ["Spin–orbit coupling is left out. Where an edge is made of the levels of Sn or Te, other than s levels, it can change that carrier's mass severalfold, and the other values change with the mass.", "Masses are in electron masses, at the polar phonons' energy from each band edge, and α is the Fröhlich coupling. The model leaves out short-range forces, which can trap a carrier whatever its α.", "Here k is in the reciprocal vectors of the cell that is given.", "The remaining notes are on the crystal's structure and ground state.", "r²SCAN+rVV10 puts Cu's and Ag's filled d levels too high, so such a compound's gap is typically 0.6 to 1.1 eV too narrow, and can close.", "With spin–orbit coupling a gap in r²SCAN+rVV10 is usually too narrow, so it needn't be nearer the real one than the gap without."], "caution": "Some of these results are doubtful; see the notes after them.", "values": {"electron_frohlich_coupling": 0.319, "electron_polaron_binding_meV": 5.7, "electron_polaron_mass_m_e": 0.4, "hole_frohlich_coupling": 0.323, "hole_polaron_binding_meV": 5.8, "hole_polaron_mass_m_e": 0.43, "mean_longitudinal_polar_phonon_meV": 18}, "structure": {"cell": {"a": 6.221, "c": 11.883}, "sites": [["Ag", "2a", 0, 0, 0], ["Ga", "2c", 0, 0.5, 0.25], ["Sn", "2b", 0, 0, 0.5], ["Te", "8g", 0.2374, 0.2626, 0.6422]], "relaxed_in": "r²SCAN+rVV10", "starting_structure": "a guess, made by putting other elements into another crystal's structure, and relaxing or resizing it with learned potentials"}, "ground_state": {"method": "r²SCAN+rVV10", "program": "dft", "energy_above_hull_meV_per_atom": 11, "magnetic_order": "none"}, "notes_on_the_results": {"notes": ["ε∞ is 10.53 and ε₀ is 13.0, and 1/ε∞ − 1/ε₀, as a mean over directions, is 0.0182. The longitudinal polar modes that screen most lie between 7 and 26 meV. One mean stands for them only roughly.", "Electrons, at the zone-boundary point k = (0, 0, 1): the conductivity mass is 0.38, and α uses ⟨√m⟩² = 0.38. Summed over the polar modes, α is 0.32, and with a mean phonon of 18 meV the length √(ħ/2mω) is 23.8 Å. The polaron is bound by 5.7 meV, and its mass is 0.40.", "Holes, at Γ: the conductivity mass is 0.40, and α uses ⟨√m⟩² = 0.39, over 2 bands. Summed over the polar modes, α is 0.32, and with a mean phonon of 18 meV the length √(ħ/2mω) is 23.5 Å. The polaron is bound by 5.8 meV, and its mass is 0.43. By direction and band, the masses run from about 0.090 to 2.1 or more, so one mass stands for them only roughly.", "With so narrow a calculated gap, ε∞ and a light band's mass can be far off, and the polarons' values with them."]}, "run_times": {"this_property": ["r²SCAN+rVV10 finite-difference Γ-point phonons with their ground state (7 atoms, 5×5×5 k-mesh): 67 s on 16 vCPUs (AMD EPYC).", "r²SCAN DFPT permittivity and Born charges with their ground state (7 atoms, 5×5×5 k-mesh, 7×7×7 k-mesh for the density and further k-points of its own for the field's response): 85 s on 16 vCPUs (AMD EPYC).", "r²SCAN+rVV10 single point with band energies, 2 runs (7 atoms, 5×5×5 k-mesh, bands at 49 k-points): 23 to 24 s each on 4 vCPUs (AMD EPYC).", "Together these used 44 vCPU-minutes."]}}